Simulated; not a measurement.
{"formula": "PdIn2", "space_group": "Fddd", "property": "Bader charges", "method": {"name": "r²SCAN, with Bader's analysis of the density", "program": "our DFT code", "known_error": "In our tests on over 100 crystals, our DFT code's and VASP's mean charges of an element differed by 0.01 e in the median, and by about 0.3 e at most, in perchlorates, where our DFT code's match a calculation with all the electrons."}, "notes": ["Sites are numbered by element in the order of the structure's list, and are given only where an element's atoms differ by 0.05 e or more.", "A Bader charge is not an oxidation state: in a salt it's usually smaller, and in an alloy it also counts how the atoms share the space.", "Our own script averages the atoms' charges, and gives any maximum of the density on a bond between two like atoms of a non-metal or metalloid to those atoms.", "Electrons between the atoms, as in an electride, count as an atom's unless the density has a maximum there.", "The remaining notes are on the crystal's structure and ground state.", "The crystal's relaxation began in space group C2/c with 12 atoms in the primitive cell, and ended within 0.03 Å of the higher symmetry of space group Fddd."], "structure": {"origin_choice": 2, "cell": {"a": 5.436, "b": 10.016, "c": 18.063}, "sites": [["Pd", "16g", 0.125, 0.125, 0.2533], ["In", "16f", 0.125, 0.284, 0.125], ["In", "16g", 0.125, 0.125, 0.5416]], "relaxed_in": "r²SCAN", "starting_structure": "a calculated one from the Alexandria database"}, "values": {"mean_charges_e": {"Pd": -0.73, "In": 0.36}, "charges_of_unlike_sites_e": {"In1": 0.41, "In2": 0.31}, "mean_basin_volumes_Å3": {"Pd": 19.3, "In": 21.1}}, "ground_state": {"method": "r²SCAN", "program": "our DFT code", "energy_above_hull_meV_per_atom": 42, "magnetic_order": "none"}, "notes_on_the_results": {"notes": ["The remaining notes are on the crystal's structure and ground state.", "Another structure of this formula, one built by analogy with a form of PtIn₂, in space group Fm-3m, lies 33 meV per atom below the crystal."]}, "run_times": {"this_property": ["Our DFT code, r²SCAN single point with Bader charges (12 atoms, 432 k-points): 23 s on 16 vCPUs (Intel Xeon)."]}}